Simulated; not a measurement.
{"formula": "Ca6Ag5Sb", "space_group": "Immm", "property": "electric field gradients and quadrupole couplings", "method": {"name": "r²SCAN", "program": "dft", "known_error": "In our tests on 74 crystals, 83 quadrupole couplings of various elements lay typically 10% from the measured ones, and within 25% four times in five, though small ones can be far off."}, "notes": ["The gradients are for atoms at rest. Vzz is the tensor's principal value of largest size. A coupling is the size of eQVzz/h, for the isotope's tabulated quadrupole moment Q (Stone, IAEA, INDC(NDS)-0833, 2021). A site's number counts its element's sites in the structure's order.", "Spin–orbit coupling is left out, which can move the gradients at and beside Sb. In our tests it moved some heavy elements' by next to nothing, and Bi's in Bi₂Se₃ by over half."], "caution": "Some of these results are doubtful; see the notes after them.", "structure": {"cell": {"a": 5.186, "b": 7.476, "c": 15.852}, "sites": [["Ca", "4g", 0, 0.247, 0], ["Ca", "8l", 0, 0.2502, 0.3333], ["Ag", "2b", 0, 0.5, 0.5], ["Ag", "4i", 0, 0, 0.1659], ["Ag", "4j", 0.5, 0, 0.3235], ["Sb", "2c", 0.5, 0.5, 0]], "relaxed_in": "r²SCAN", "starting_structure": "a calculated one from the Alexandria database"}, "values": {"sites": {"Ca1": {"Vzz_1e21_V_per_m2": 0.63, "asymmetry": 0.73, "isotope": "43Ca", "quadrupole_coupling_size_MHz": 0.619, "highest_NQR_line_MHz": 0.125}, "Ca2": {"Vzz_1e21_V_per_m2": -0.34, "asymmetry": 0.82, "isotope": "43Ca", "quadrupole_coupling_size_MHz": 0.338, "highest_NQR_line_MHz": 0.067}, "Ag1": {"Vzz_1e21_V_per_m2": 6.28, "asymmetry": 0.65}, "Ag2": {"Vzz_1e21_V_per_m2": 2.23, "asymmetry": 0.36}, "Ag3": {"Vzz_1e21_V_per_m2": -3.37, "asymmetry": 0.26}, "Sb": {"Vzz_1e21_V_per_m2": -1.42, "asymmetry": 0.89, "Vzz_axis": "along b", "isotope": "121Sb", "quadrupole_coupling_size_MHz": 18.6, "highest_NQR_line_MHz": 5.01}}}, "ground_state": {"method": "r²SCAN", "program": "dft", "energy_above_hull_meV_per_atom": 52, "magnetic_order": "none"}, "notes_on_the_results": {"notes": ["At Sb, a coarser mesh of k-points changes the gradient by 10%.", "By Löwdin's projections, Sb's p orbital along the axis of Vzz holds 1.41 electrons, and the two across it 1.41 each on average. These counts move charge from anions to cations, so they compare only between sites with like neighbours, and to about 0.03 electron. In our tests an imbalance of under 0.2 electron followed the gradient poorly.", "At Ca1, Ca2, Ag1, Ag2 and Ag3, a coarser mesh of k-points may change the gradient by up to a quarter, or by 0.04 × 10²¹ V/m² where it is small.", "Where the asymmetry is near 1, Vzz's sign and axis say little."]}, "run_times": {"this_property": ["r²SCAN single point with electric field gradients, 2 runs (12 atoms): 14 s (320 k-points) and 18 s (576 k-points) on 16 vCPUs (AMD EPYC).", "r²SCAN single point (12 atoms, 320 k-points): 20 s on 16 vCPUs (AMD EPYC).", "Together these used 14 vCPU-minutes."]}}